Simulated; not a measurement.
{"formula": "YNiIrGe2", "space_group": "P4/nmm", "property": "electric field gradients and quadrupole couplings", "method": {"name": "r²SCAN", "program": "our DFT code", "known_error": "These runs use's own PAW data, which differ from the ground state's."}, "notes": ["The gradients are for atoms at rest. Vzz is the tensor's principal value of largest size. A coupling is the size of eQVzz/h, for the isotope's tabulated quadrupole moment Q (Stone, IAEA, INDC(NDS)-0833, 2021). A site's number counts its element's sites in the structure's order.", "Spin–orbit coupling is left out, which can move the gradients at and beside Ir. In our tests it moved some heavy elements' by next to nothing, and Bi's in Bi₂Se₃ by over half."], "caution": "Some of these results are doubtful; see the notes after them.", "structure": {"origin_choice": 2, "cell": {"a": 4.119, "c": 9.731}, "sites": [["Y", "2c", 0.25, 0.25, 0.2578], ["Ni", "2c", 0.25, 0.25, 0.6207], ["Ir", "2a", 0.75, 0.25, 0], ["Ge", "2b", 0.75, 0.25, 0.5], ["Ge", "2c", 0.25, 0.25, 0.8583]], "relaxed_in": "r²SCAN", "starting_structure": "a guess, made by putting other elements into another crystal's structure, and relaxing or resizing it with learned potentials"}, "values": {"sites": {"Y": {"Vzz_1e21_V_per_m2": -0.53, "asymmetry": 0.0}, "Ni": {"Vzz_1e21_V_per_m2": -1.7, "asymmetry": 0.0, "isotope": "61Ni", "quadrupole_coupling_size_MHz": 6.66, "highest_NQR_line_MHz": 3.33}, "Ir": {"Vzz_1e21_V_per_m2": 8.48, "asymmetry": 0.0, "Vzz_axis": "along c", "isotope": "191Ir", "quadrupole_coupling_size_MHz": 167, "highest_NQR_line_MHz": 83.6}, "Ge1": {"Vzz_1e21_V_per_m2": -8.86, "asymmetry": 0.0, "isotope": "73Ge", "quadrupole_coupling_size_MHz": 42.0, "highest_NQR_line_MHz": 7.0}, "Ge2": {"Vzz_1e21_V_per_m2": -4.52, "asymmetry": 0.0, "isotope": "73Ge", "quadrupole_coupling_size_MHz": 21.4, "highest_NQR_line_MHz": 3.57}}}, "ground_state": {"method": "r²SCAN", "program": "our DFT code", "energy_above_hull_meV_per_atom": 0, "magnetic_order": "none"}, "notes_on_the_results": {"notes": ["By Löwdin's projections in our DFT code, Ir's d orbitals hold 8.09 electrons, and dxy + dx²−y² − (dxz + dyz)/2 − dz² is −0.14, with z along the axis of Vzz. These counts move charge from anions to cations, so they compare only between sites with like neighbours, and to about 0.03 electron. A positive imbalance makes Vzz more positive, but uneven p orbitals, which aren't counted, often outweigh it.", "The gradient at Ir is less sure than the known error says.", "The gradient at Ni is less sure than the known error says. In our repeats of gradients over 0.3 × 10²¹ V/m² that passed our other checks, our DFT code's and VASP's sizes differed by over a quarter at 17 of 48 sites of Ni, against 4% of the sites of most other elements.", "At Y, Ni, Ge1 and Ge2, a coarser mesh of k-points may change the gradient by up to a quarter, or by 0.04 × 10²¹ V/m² where it is small."]}, "run_times": {"this_property": ["Our DFT code, r²SCAN single point with electric field gradients (10 atoms, 2,352 k-points): 56 s on 4 vCPUs (Intel Xeon).", "Our DFT code, r²SCAN single point with electric field gradients on a coarser k-mesh as a check (10 atoms, 1,152 k-points): 27 s on 4 vCPUs (Intel Xeon).", "Our DFT code, r²SCAN single point (10 atoms, 576 k-points): 26 s on 4 vCPUs (AMD EPYC).", "Together these used 7.3 vCPU-minutes."]}}